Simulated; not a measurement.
{"property": "formation energy and charge levels of a defect in a 2D semiconductor or insulator", "host": "monolayer MoSe₂ (2H)", "formula": "MoSe2", "defect": "Sc on a site of Mo beside O on a site of Se", "symbol": "Sc_Mo–O_Se", "series": ["Atoms on a site of Mo, beside O on a site of Se, in monolayer MoSe₂, with what is put in changing", "Monolayers with Sc on the site of a cation beside O on the site of an anion, with the host changing"], "method": "Plane-wave PAW DFT in our DFT code, on a free-standing monolayer that repeats only in its plane, with no symmetry and no vibrations. r²SCAN+rVV10 made 65 rough relaxations in a cell of 48 sites at one k-point, from different sites, remade bonds, random moves and net spins, and from the lowest neutral shapes among 120 relaxations in a learned potential. The search had no starts from the learned potential PET-MAD. In 3,051 other cases its starts gave a neutral form over 0.1 eV (4% of a typical gap) below the other first starts' in 1.0%, and such a form of another defect in 2.4%. That test covered only neutral states. r²SCAN+rVV10 relaxed the lowest few at each charge in the main cell of 108 sites at Γ, and HSE06, which has no dispersion here, relaxed the lowest few of those, and each charge's shape at the next. r²SCAN+rVV10 also tried HSE06's lowest. rev-vdW-DF2 relaxed only r²SCAN+rVV10's lowest, or failing that HSE06's. Each of these three functionals has its own lattice, which is held. Forces were brought under 0.025 eV/Å. The charges from −2 to +2 were tried. The screened hybrid is a single point on HSE06's structure. It is r²SCAN with a share of exact exchange that follows the sheet's calculated screening, from 6% at short range to 100% at long range. Spin–orbit coupling is only in the values that name it, which are single points with any moment along the normal. Each listed charge's lowest state in the main cell was tested by our DFT code's search for lower electronic states. A charged cell is corrected to a lone defect by our own form of the dielectric-slab correction (after Komsa and others, Phys. Rev. X 4, 031044), with r²SCAN+rVV10's static polarisabilities and the far atoms' potentials.", "lab_check_and_known_error": "This kind missed its lab check for levels, sites and ionisation energies, and passed it for the type of doping. The levels were measured by tunnelling in Mo and W dichalcogenides on substrates, while these sheets are free, and are themselves uncertain by 0.1 to 0.35 eV. With spin–orbit shifts added, HSE06's one-electron levels missed 21 measured depths by 0.30 eV on average (14% of the gap, against a mark of 10%), mostly by being shallower, and ordered 87% of clearly different pairs rightly. Its charge transition levels missed 12 by 0.29 eV (15%), the screened hybrid's by 0.27 (14%), and both ordered only 55% rightly. HSE06 had the measured type of doping in 24 of 26 cases, and the site, shape or spin in 10 of 14, some of them measured on thicker crystals, and two hosts' ionisation energies missed by 3% on average. Before doubtful measurements were set aside those were 25 of 29, 10 of 15 and, for three hosts, 6%. No formation energy was checked against a measurement. In r²SCAN+rVV10, and mostly in Mo and W dichalcogenides, a cell about twice as large moved formation energies and levels by 0.02 eV on average (under 1% of the mean energy or gap), though a shallow carrier's can move by 0.2. In that functional VASP repeated 49 formation energies to 0.02 eV on average (0.7% of their mean size), and 99 levels to under 0.01 eV (0.3% of the gap). In 59 cases from across this kind, a search with three times the starts found an HSE06 state that was over 0.1 eV lower (4% of a typical gap) at 10 of 195 charges, by up to 0.85 eV, though at none in a Mo or W dichalcogenide.", "definitions": "A defect counts as named while its guests stay near their sites and no other atom leaves its own by most of a bond. Other defects of the same atoms, such as swaps, weren't searched in full. Charge transition levels are thermodynamic, between the lowest shapes and spins found at each charge, and include the weakly screened energy of charging a sheet in vacuum. Of the band gaps, only the screened hybrid's and G₀W₀'s have that energy too, so a level just beyond another method's edge (a negative depth) can be inside a free sheet's gap. The screened hybrid's depths can be a few tenths of an eV too large, as its gap is mostly wider than G₀W₀'s and lacks spin–orbit coupling. A substrate or a dielectric would narrow the gap, and make donors and acceptors shallower. A carrier spreads over the cell if its mean weight on the outer half of the atoms is over 60% of that on all. A charge that is only such a carrier isn't counted, and a method that doesn't hold a charge has no value for its levels. A defect that is positive at mid-gap acts as a donor, and one that is negative as an acceptor, while a neutral one may still be a deep trap. There two charges are given where a level lies within 0.1 eV, and a neutral defect's spread carrier counts as given up. The screening length is 2π times the in-plane polarisability. One-electron levels are Kohn–Sham eigenvalues above that method's valence band, aligned by the far atoms with no charge correction. They're among the ten bands on either side of the last filled one, less those that spread over the cell. Without spin or spin–orbit coupling each holds two electrons. HSE06's solid reservoirs have r²SCAN+rVV10's cells, which are scaled to its own minimum unless they hold layers, chains or molecules. In a limit that is rich in one of the host's elements, the monolayer sets the other's, and no further compound is considered. A method in which the monolayer is unstable against its elements has no such limits. Heights count from the bent sheet, and nearest atoms are in Å from the defect's middle, with z along the normal. Moments are Hirshfeld's. A small v is a vacancy.", "notes": ["Sc_Mo–O_Se(+1) is counted, in r²SCAN+rVV10 and the runs that start from it, with a net spin of 2 μB (but nearer 0 with spin–orbit coupling, where it's free).", "Sc_Mo–O_Se(+1) has another spin within 0.05 eV in HSE06, so its spin is undecided.", "Sc_Mo–O_Se(+1) has opposed moments in HSE06, which favours them, so it may be a broken-symmetry stand-in for the true spin state. Its largest moment is 0.4 μB there, and 0.3 in r²SCAN+rVV10.", "Sc_Mo–O_Se(0) has opposed moments in HSE06, which favours them, so it may be a broken-symmetry stand-in for the true spin state. Its largest moment is 0.5 μB there, and 0.4 in r²SCAN+rVV10.", "Sc_Mo–O_Se(-1) has opposed moments in HSE06, which favours them, so it may be a broken-symmetry stand-in for the true spin state. Its largest moment is 0.5 μB there, and 0.3 in r²SCAN+rVV10.", "In r²SCAN+rVV10 the level to the charge +2 lies well inside the valence band, and isn't listed."], "host_values": {"lattice_constants_Å": {"HSE06": [3.281], "r²SCAN+rVV10": [3.304], "rev-vdW-DF2": [3.304]}, "bonds_in_HSE06_Å": {"Mo–Se": [2.51]}, "band_gap_eV": {"HSE06": 1.98, "screened hybrid": 2.44, "r²SCAN+rVV10": 1.57, "rev-vdW-DF2": 1.49, "r²SCAN+rVV10 with spin–orbit coupling": 1.46, "G₀W₀ from r²SCAN, on HSE06's structure": 2.18}, "valence_band_from_the_vacuum_eV": {"HSE06": -5.72, "screened hybrid": -5.99, "r²SCAN+rVV10": -5.58, "rev-vdW-DF2": -5.53, "r²SCAN+rVV10 with spin–orbit coupling": -5.48}, "static_screening_length_in_r²SCAN+rVV10_Å": 49.5, "carriers_trapped_by_the_perfect_sheet": {"about": "In the same cells and methods, the sheet with no defect was searched for a pair of holes or of electrons that traps itself, from joined atoms and broken bonds, and in HSE06 for a single carrier, from a few distortions. A positive depth means that they are lower trapped than in the band, and a negative one that the state is metastable. No barrier to trapping was calculated, and none of this was checked against a measurement.", "states": [{"carriers": "an electron", "structure_in_HSE06": "No bond is made or broken. The largest moment is 0.53 μB, on Mo.", "transition": "(0/-1)", "below_the_conduction_band_eV": {"HSE06": -0.29, "screened hybrid": -0.07}}]}, "formation_energy_eV_per_formula_unit": {"HSE06": -2.31, "r²SCAN+rVV10": -2.05, "rev-vdW-DF2": -1.85}}, "formation_energy_when_neutral_eV": {"from hcp Sc, O₂ gas, bcc Mo and solid Se (P3_121)": {"HSE06": -1.72, "r²SCAN+rVV10": -2.37, "rev-vdW-DF2": -2.22}, "on the two limits": "They are lower bounds, since a guest's own compounds with the host's elements may form first, which can raise them by several eV.", "Mo-rich, with Sc from hcp Sc and O from O₂ gas": {"HSE06": -2.88, "r²SCAN+rVV10": -3.39, "rev-vdW-DF2": -3.14}, "Se-rich, with Sc from hcp Sc and O from O₂ gas": {"HSE06": -4.03, "r²SCAN+rVV10": -4.42, "rev-vdW-DF2": -4.06}}, "energy_to_part_it_into_its_two_neutral_defects_eV": {"HSE06": 0.61, "r²SCAN+rVV10": 0.58, "rev-vdW-DF2": 0.62}, "charge_with_the_Fermi_level_at_mid_gap": {"HSE06": "0 or -1", "screened hybrid": "0 or -1", "r²SCAN+rVV10": "0 or -1", "rev-vdW-DF2": "-1"}, "charges_stable_within_the_gap": {"HSE06": [0, -1, -2], "screened hybrid": [1, 0, -1, -2]}, "charge_transition_levels": [{"transition": "(+1/0)", "caution": "Some of these results are doubtful; see the notes after them.", "from_the_vacuum_eV": {"HSE06": -5.8, "screened hybrid": -5.8, "r²SCAN+rVV10": -5.76, "rev-vdW-DF2": -5.71, "r²SCAN+rVV10 with spin–orbit coupling": -5.72}, "above_the_valence_band_eV": {"HSE06": -0.08, "screened hybrid": 0.19, "r²SCAN+rVV10": -0.18, "rev-vdW-DF2": -0.18, "r²SCAN+rVV10 with spin–orbit coupling": -0.24}, "below_the_conduction_band_eV": {"HSE06": 2.05, "screened hybrid": 2.25, "r²SCAN+rVV10": 1.75, "rev-vdW-DF2": 1.67, "r²SCAN+rVV10 with spin–orbit coupling": 1.71}, "notes_on_the_results": {"caution": ["At the charge +1, r²SCAN+rVV10 has another shape or spin than HSE06, and rev-vdW-DF2 starts from that."]}}, {"transition": "(0/-1)", "from_the_vacuum_eV": {"HSE06": -4.82, "screened hybrid": -4.85, "r²SCAN+rVV10": -4.88, "rev-vdW-DF2": -4.97, "r²SCAN+rVV10 with spin–orbit coupling": -4.87}, "above_the_valence_band_eV": {"HSE06": 0.9, "screened hybrid": 1.14, "r²SCAN+rVV10": 0.7, "rev-vdW-DF2": 0.57, "r²SCAN+rVV10 with spin–orbit coupling": 0.61}, "below_the_conduction_band_eV": {"HSE06": 1.08, "screened hybrid": 1.3, "r²SCAN+rVV10": 0.88, "rev-vdW-DF2": 0.93, "r²SCAN+rVV10 with spin–orbit coupling": 0.86}}, {"transition": "(-1/-2)", "from_the_vacuum_eV": {"HSE06": -3.91, "screened hybrid": -3.93, "r²SCAN+rVV10": -3.94, "rev-vdW-DF2": -3.93, "r²SCAN+rVV10 with spin–orbit coupling": -3.93}, "above_the_valence_band_eV": {"HSE06": 1.82, "screened hybrid": 2.06, "r²SCAN+rVV10": 1.64, "rev-vdW-DF2": 1.6, "r²SCAN+rVV10 with spin–orbit coupling": 1.55}, "below_the_conduction_band_eV": {"HSE06": 0.16, "screened hybrid": 0.38, "r²SCAN+rVV10": -0.07, "rev-vdW-DF2": -0.11, "r²SCAN+rVV10 with spin–orbit coupling": -0.09}}], "agreement_of_the_methods": "HSE06, r²SCAN+rVV10 and rev-vdW-DF2 agree on the sign of the formation energy from the elements, and span 0.65 eV, or 27% of the largest. HSE06, screened hybrid, r²SCAN+rVV10 and rev-vdW-DF2 agree on its charge at mid-gap, though a level lies close to there. From the vacuum, the 4 functionals' (+1/0) levels span 0.09 eV, or 5% of HSE06's gap. From the vacuum, the 4 functionals' (0/-1) levels span 0.15 eV, or 8% of HSE06's gap. From the vacuum, the 4 functionals' (-1/-2) levels span 0.03 eV, or 2% of HSE06's gap.", "states": [{"charge": 1, "method": "HSE06", "net_spin_μB": 0, "structure": "One Sc lies 0.11 Å along the normal and 0.19 Å sideways from a site of Mo, with 1 O at 2.03 Å, 5 Se at 2.65 (×2), 2.70 (×2) and 2.72 Å and 6 Mo at 3.14 (×2), 3.38 (×2) and 3.54 (×2) Å. One O lies 0.72 Å inwards and 0.16 Å sideways from a site of Se, with 1 Sc at 2.03 Å and 2 Mo at 2.03 Å. The two sites are 2.51 Å apart. The Sc and the O are 2.02 Å apart.", "largest_moments_μB": ["Mo -0.44", "Mo 0.43", "Mo 0.33", "Mo -0.33"], "Bader_charges_e": ["Sc +1.77", "O -1.18"], "one_electron_levels_in_the_gap_eV": {"HSE06": ["0.53: up, empty, 64% on Mo, 30% on Se, 5% on Sc", "0.94: up, empty, 59% on Mo, 30% on Se, 7% on Sc", "1.71: up, empty, 75% on Mo, 23% on Se", "0.53: down, empty, 64% on Mo, 30% on Se, 5% on Sc", "0.94: down, empty, 59% on Mo, 30% on Se, 7% on Sc", "1.71: down, empty, 75% on Mo, 23% on Se"], "r²SCAN+rVV10 with spin–orbit coupling": ["0.16 (×2): empty", "0.46 (×2): empty", "1.29 (×2): empty"]}, "charge_correction_eV": 0.67, "nearest_atoms": ["Sc 0.00 -0.93 0.07", "O 0.00 0.93 0.86", "Mo -1.54 1.79 -0.14", "Mo 1.54 1.79 -0.15", "Se -1.73 -2.12 -1.62", "Se 1.73 -2.12 -1.62", "Se 1.75 -2.11 1.67", "Se -1.75 -2.11 1.67", "Se 0.00 0.88 -1.95", "Se 3.17 0.80 1.57", "Se -3.17 0.80 1.57", "Se -1.60 3.60 1.58", "Se 1.60 3.60 1.58", "Mo 3.37 -1.13 -0.01", "Mo -3.37 -1.13 -0.01", "Mo 1.76 -4.01 0.02", "Mo -1.76 -4.01 0.02", "Mo 0.00 4.58 -0.08"], "next_states_found": [{"higher_by_eV": {"HSE06": 0.0}, "net_spin_μB": 2, "structure": "One Sc lies 0.12 Å along the normal and 0.20 Å sideways from a site of Mo, with 1 O at 2.02 Å, 5 Se at 2.65 (×2), 2.70 (×2) and 2.73 Å and 6 Mo at 3.14 (×2), 3.38 (×2) and 3.55 (×2) Å. One O lies 0.73 Å inwards and 0.17 Å sideways from a site of Se, with 1 Sc at 2.02 Å and 2 Mo at 2.04 Å. The two sites are 2.52 Å apart. The Sc and the O are 2.02 Å apart."}]}, {"charge": 0, "method": "HSE06", "net_spin_μB": 1, "structure": "One Sc lies 0.06 Å along the normal and 0.18 Å sideways from a site of Mo, with 1 O at 2.04 Å, 5 Se at 2.65 (×2), 2.67 (×2) and 2.73 Å and 6 Mo at 3.16 (×2), 3.36 (×2) and 3.51 (×2) Å. One O lies 0.74 Å inwards and 0.16 Å sideways from a site of Se, with 2 Mo at 2.03 Å and 1 Sc at 2.04 Å. The two sites are 2.51 Å apart. The Sc and the O are 2.05 Å apart.", "largest_moments_μB": ["Mo 0.46", "Mo 0.46", "Mo -0.39", "Mo -0.39", "Mo 0.35", "Mo 0.35", "Sc 0.09"], "Bader_charges_e": ["Sc +1.76", "O -1.17"], "one_electron_levels_in_the_gap_eV": {"HSE06": ["1.03: up, empty, 62% on Mo, 30% on Se, 6% on Sc", "1.68: up, empty, 73% on Mo, 26% on Se", "0.89: down, empty, 64% on Mo, 26% on Se, 7% on Sc", "1.11: down, empty, 57% on Mo, 31% on Se, 8% on Sc"], "r²SCAN+rVV10 with spin–orbit coupling": ["0.37: empty", "0.52: empty", "0.59: empty", "1.28: empty"]}, "nearest_atoms": ["Sc 0.00 -0.94 0.02", "O 0.00 0.94 0.83", "Mo -1.54 1.81 -0.15", "Mo 1.54 1.81 -0.15", "Se -1.73 -2.09 1.66", "Se 1.73 -2.09 1.66", "Se 1.72 -2.11 -1.66", "Se -1.72 -2.11 -1.66", "Se 0.00 0.93 -1.97", "Se 3.15 0.79 1.56", "Se -3.15 0.79 1.56", "Se -1.60 3.61 1.58", "Se 1.60 3.61 1.58", "Mo 1.70 -4.00 0.01", "Mo -1.70 -4.00 0.01", "Mo 3.35 -1.15 -0.02", "Mo -3.35 -1.15 -0.02", "Mo 0.00 4.59 -0.09"], "next_states_found": [{"higher_by_eV": {"HSE06": 0.07}, "net_spin_μB": 3, "structure": "One Sc lies 0.07 Å along the normal and 0.18 Å sideways from a site of Mo, with 1 O at 2.05 Å, 5 Se at 2.64 (×2), 2.67 (×2) and 2.71 Å and 6 Mo at 3.16 (×2), 3.37 (×2) and 3.51 (×2) Å. One O lies 0.72 Å inwards and 0.16 Å sideways from a site of Se, with 2 Mo at 2.03 Å and 1 Sc at 2.05 Å. The two sites are 2.52 Å apart. The Sc and the O are 2.05 Å apart."}]}, {"charge": -1, "method": "HSE06", "net_spin_μB": 0, "structure": "One Sc lies 0.17 Å sideways from a site of Mo, with 1 O at 2.05 Å, 5 Se at 2.65 (×2), 2.67 (×2) and 2.70 Å and 6 Mo at 3.11, 3.15, 3.32, 3.39, 3.48 and 3.51 Å. One O lies 0.74 Å inwards and 0.15 Å sideways from a site of Se, with 2 Mo at 2.00 and 2.03 Å and 1 Sc at 2.05 Å. The two sites are 2.52 Å apart. The Sc and the O are 2.05 Å apart.", "largest_moments_μB": ["Mo -0.46", "Mo 0.38", "Mo 0.37", "Mo -0.24", "Mo -0.23", "Mo 0.18"], "Bader_charges_e": ["Sc +1.75", "O -1.17"], "one_electron_levels_in_the_gap_eV": {"HSE06": ["0.16: up, filled, 65% on Mo, 29% on Se", "0.30: up, filled, 65% on Mo, 28% on Se, 6% on Sc", "1.19: up, empty, 59% on Mo, 33% on Se, 6% on Sc", "1.89: up, empty, 76% on Mo, 23% on Se", "0.16: down, filled, 65% on Mo, 31% on Se", "0.27: down, filled, 64% on Mo, 28% on Se, 6% on Sc", "1.15: down, empty, 59% on Mo, 30% on Se, 8% on Sc"], "r²SCAN+rVV10 with spin–orbit coupling": ["0.10 (×2): filled", "0.23 (×2): filled", "0.62: empty", "0.67: empty"]}, "charge_correction_eV": 0.74, "nearest_atoms": ["Sc -0.02 -0.93 -0.02", "O 0.02 0.93 0.83", "Mo 1.53 1.80 -0.15", "Mo -1.56 1.76 -0.15", "Se 1.73 -2.07 1.64", "Se -1.72 -2.07 1.64", "Se 1.73 -2.11 -1.66", "Se -1.72 -2.11 -1.68", "Se 0.00 0.92 -1.98", "Se 3.15 0.80 1.56", "Se -3.17 0.81 1.58", "Se 1.60 3.61 1.58", "Se -1.60 3.60 1.57", "Mo -3.33 -1.10 -0.04", "Mo -1.71 -3.98 0.00", "Mo 1.71 -3.99 0.00", "Mo 3.36 -1.14 -0.03", "Mo 0.00 4.60 -0.08"], "next_states_found": [{"higher_by_eV": {"HSE06": 0.07}, "net_spin_μB": 2, "structure": "One Sc lies 0.18 Å sideways from a site of Mo, with 1 O at 2.05 Å, 5 Se at 2.63, 2.66 (×2) and 2.69 (×2) Å and 6 Mo at 3.10, 3.15, 3.30, 3.39, 3.49 and 3.53 Å. One O lies 0.72 Å inwards and 0.15 Å sideways from a site of Se, with 2 Mo at 2.00 and 2.05 Å and 1 Sc at 2.05 Å. The two sites are 2.52 Å apart. The Sc and the O are 2.05 Å apart."}]}, {"charge": -2, "method": "HSE06", "net_spin_μB": 1, "structure": "One Sc lies 0.19 Å sideways from a site of Mo, with 1 O at 2.04 Å, 5 Se at 2.66 Å and 6 Mo at 3.10 (×2), 3.34 (×2) and 3.51 (×2) Å. One O lies 0.72 Å inwards and 0.13 Å sideways from a site of Se, with 2 Mo at 2.02 Å and 1 Sc at 2.04 Å. The two sites are 2.52 Å apart. The Sc and the O are 2.04 Å apart.", "largest_moments_μB": ["Mo 0.36", "Mo 0.36", "Mo 0.10", "Mo 0.10"], "Bader_charges_e": ["Sc +1.74", "O -1.18"], "one_electron_levels_in_the_gap_eV": {"HSE06": ["0.28: up, filled, 60% on Mo, 35% on Se", "0.33: up, filled, 64% on Mo, 29% on Se, 6% on Sc", "0.62: up, filled, 56% on Mo, 31% on Se, 7% on Sc, 5% on O", "0.46: down, filled, 61% on Mo, 30% on Se, 7% on Sc", "0.52: down, filled, 61% on Mo, 29% on Se, 7% on Sc", "1.36: down, empty, 59% on Mo, 33% on Se, 6% on Sc"], "r²SCAN+rVV10 with spin–orbit coupling": ["0.20: filled", "0.31: filled", "0.37: filled", "0.45: filled", "0.57: filled", "0.88: empty"]}, "charge_correction_eV": 2.96, "nearest_atoms": ["Sc 0.00 -0.92 -0.04", "O 0.00 0.92 0.85", "Mo -1.55 1.76 -0.14", "Mo 1.55 1.76 -0.14", "Se 1.70 -2.07 1.64", "Se -1.70 -2.07 1.64", "Se 1.72 -2.11 -1.69", "Se -1.72 -2.11 -1.69", "Se 0.00 0.90 -1.99", "Se 3.16 0.81 1.57", "Se -3.16 0.81 1.57", "Se -1.60 3.59 1.57", "Se 1.60 3.59 1.57", "Mo 3.33 -1.10 -0.04", "Mo -3.33 -1.10 -0.04", "Mo 1.72 -3.98 0.00", "Mo -1.72 -3.98 0.00", "Mo 0.00 4.59 -0.08"]}], "run_times": ["r²SCAN+rVV10 single point in our DFT code (48 atoms): 16 s on 4 vCPUs (AMD EPYC).", "r²SCAN+rVV10 rough relaxations of the search, up to eight in turn, in our DFT code, 16 runs (48 atoms): 81 to 2,352 s each on 4 vCPUs (AMD EPYC 9755).", "relaxations with a learned potential, and not DFT (48 atoms): 6 s on one shared H100.", "r²SCAN+rVV10 single point in our DFT code, 6 runs (108 atoms): 47 to 388 s each on 16 vCPUs (AMD EPYC, AMD EPYC 9755).", "r²SCAN+rVV10 relaxation in our DFT code, 8 runs (108 atoms): 276 to 352 s each on 16 vCPUs (AMD EPYC 9755, Intel Xeon 6975P-C, Intel Xeon Platinum 8488C).", "HSE06 single point in our DFT code (108 atoms): 20 s on one H200.", "HSE06 relaxation in our DFT code, 10 runs (108 atoms): 18 to 39 s each on one H100.", "HSE06 search for a lower electronic state in our DFT code, 4 runs (108 atoms): 63 to 79 s each on one H100.", "r²SCAN+rVV10 search for a lower electronic state in our DFT code, 5 runs (108 atoms): 800 to 3,921 s each on 16 vCPUs (AMD EPYC 9755).", "screened hybrid single point in our DFT code (108 atoms): 43 s on one H200.", "screened hybrid single point with a search for a lower electronic state in our DFT code, 4 runs (108 atoms): 149 to 187 s each on one H100.", "rev-vdW-DF2 single point in our DFT code (108 atoms): 37 s on 16 vCPUs (AMD EPYC).", "rev-vdW-DF2 relaxation with a search for a lower electronic state in our DFT code, 4 runs (108 atoms): 536 to 737 s each on 16 vCPUs (AMD EPYC 9755).", "r²SCAN+rVV10 spin–orbit single point in our DFT code (108 atoms): 20 s on one H200.", "r²SCAN+rVV10 spin–orbit single point with a search for a lower electronic state in our DFT code, 4 runs (108 atoms): 59 to 147 s each on one H100."]}